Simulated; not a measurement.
{"formula": "BaVF6", "space_group": "C2/m", "property": "band gap and magnetic moments under pressure", "method": {"name": "r²SCAN+U (U = 1 eV on V), from cells of slightly less and more volume with the shape and atoms relaxed, at 0 K", "program": "dft", "known_error": "In our tests of r²SCAN on nine mostly stiff crystals without moments, the gap's dE/d ln V was on average 1.0 eV from the measured one and its dE/dP 7 meV per GPa, though a soft crystal's error per GPa can be many times that, and those tests say nothing of a magnet's slopes."}, "notes": ["The remaining notes are on the crystal's structure and ground state.", "In our tests on five chlorides and bromides, the gap in r²SCAN with a U was up to 1.5 eV too narrow. We have tested no fluoride, whose gap may be several eV too narrow.", "r²SCAN+U can choose the wrong magnetic order, or give one to a crystal that really has none.", "A U can give moments to a compound with one d electron that really has none, as it does the metal SrVO₃, and VO₂, whose ions really pair.", "With a U, an order of the d orbitals can distort a crystal far more than it really does."], "caution": "Some of these results are doubtful; see the notes after them.", "structure": {"cell": {"a": 6.439, "b": 7.445, "c": 4.817, "beta": 102.76}, "sites": [["Ba", "2a", 0, 0, 0], ["V", "2d", 0, 0.5, 0.5], ["F", "4i", 0.2284, 0, 0.577], ["F", "8j", 0.0948, 0.326, 0.7683]], "relaxed_in": "r²SCAN+U (U = 1 eV on V)", "starting_structure": "a calculated one from the Open Quantum Materials Database"}, "values": {"gap_slope_with_pressure_meV_per_GPa": -8.5, "gap_slope_with_log_volume_eV": 0.5, "least_direct_gap_slope_with_log_volume_eV": 0.25, "log_moment_slope_with_log_volume": 0.05, "hydrostatic_bulk_modulus_GPa": 59.1}, "ground_state": {"method": "r²SCAN+U", "program": "dft", "energy_above_hull_meV_per_atom": 0, "band_gap_eV": 1.33, "magnetic_order": "ferromagnetic", "kind_of_order_is_decided_in_this_method": false}, "notes_on_the_results": {"notes": ["With 2% less and more volume (steps of 0.02 in ln V), and the shape and atoms relaxed, in the same magnetic order, the pressure changes by +1.25 and −1.11 GPa, which is a bulk modulus of 59.1 GPa. Each 1% of volume changes a by 0.31%, b by 0.36% and c by 0.33%, and the angles too.", "The r²SCAN+U gap changes by −10 meV when squeezed and by +10 meV when stretched, so dE/d ln V is 0.50 eV and dE/dP is −8.5 meV per GPa.", "The least direct gap changes by −5 meV when squeezed and by +5 meV when stretched, so its dE/d ln V is 0.25 eV and its dE/dP is −4.2 meV per GPa.", "The integral of the spin density's size, which is 0.14 μB per atom, changes by −0.11% when squeezed and by +0.10% when stretched, so d ln m/d ln V is 0.05. The net moment doesn't change.", "Its elastic constants didn't settle whether the structure is mechanically stable, and these results are for it with its symmetry kept.", "A slope of under 1 eV in the volume is within the method's error, so even its sign is unsure.", "The remaining notes are on the crystal's structure and ground state.", "The crystal's relaxation began in space group R-3m with 8 atoms in the primitive cell, and didn't keep that symmetry.", "The magnetic order is undecided, since the lowest states are too close to rank with confidence.", "The gap depends on the order: in r²SCAN+U and on the same k-points, another state, with opposed spins and no net moment, has a gap that is 0.11 eV wider."]}, "run_times": {"this_property": ["r²SCAN+U relaxation in a fixed cell, 9 runs (8 atoms, 360 k-points, spin-polarised): from 8 s (2 steps) to 36 s (5 steps) on 16 vCPUs, summing to 3.3 min.", "r²SCAN+U single point with band energies, 3 runs (8 atoms, 360 k-points, bands at 73 k-points, spin-polarised): 6 to 26 s each on 16 vCPUs, summing to 52 s.", "Together these used 67 vCPU-minutes."]}}